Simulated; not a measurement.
{"formula": "WMoTe3Se", "space_group": "P3m1", "property": "a calculation that gave no result", "of": {"calculation": "an absorption spectrum with spin–orbit coupling", "settings": {"gap": "HSE06", "wavelength": 589, "thickness": 500}}, "method": {"name": "an absorption spectrum with spin–orbit coupling, for the crystal as relaxed in r²SCAN+rVV10", "program": "dft"}, "notes": ["The remaining notes are on the crystal's structure and ground state.", "The ground state's two gaps alone don't show whether spin–orbit coupling has inverted the bands.", "With spin–orbit coupling a gap in r²SCAN+rVV10 is usually too narrow, unless the bands are inverted, so it needn't be nearer the real one than the gap without."], "caution": "The crystal's structure or ground state is in some doubt; see the notes after the results.", "structure": {"cell": {"a": 3.478, "c": 27.858}, "sites": [["W", "1a", 0, 0, 0], ["W", "1b", "1/3", "2/3", 0.2573], ["Mo", "1a", 0, 0, 0.5001], ["Mo", "1b", "1/3", "2/3", 0.7429], ["Te", "1a", 0, 0, 0.1918], ["Te", "1a", 0, 0, 0.3227], ["Te", "1a", 0, 0, 0.6777], ["Te", "1a", 0, 0, 0.8082], ["Te", "1b", "1/3", "2/3", 0.0655], ["Te", "1b", "1/3", "2/3", 0.9345], ["Se", "1b", "1/3", "2/3", 0.4425], ["Se", "1b", "1/3", "2/3", 0.5577]], "relaxed_in": "r²SCAN+rVV10", "starting_structure": "a calculated one from the Alexandria database"}, "ground_state": {"method": "r²SCAN+rVV10", "program": "dft", "energy_above_hull_meV_per_atom": 51, "magnetic_order": "none"}, "notes_on_the_results": {"notes": ["With spin–orbit coupling r²SCAN's bands have no gap, against 0.16 eV without it, and a metal's spectrum with the coupling hasn't been set up here.", "The remaining notes are on the crystal's structure and ground state.", "In r²SCAN+rVV10, a gap as narrow as this crystal's is often half the real one, or less."]}, "run_times": {"this_calculation": ["r²SCAN single point, 2 runs (12 atoms): 17 s (49 k-points) and 22 s (144 k-points) on 4 vCPUs (Intel Xeon).", "r²SCAN single point with band energies (12 atoms, 144 k-points, bands at 61 k-points): 11 s on 16 vCPUs (AMD EPYC).", "r²SCAN single point with band energies (12 atoms, 144 k-points, bands at 5 k-points): 40 s on 4 vCPUs (Intel Xeon).", "r²SCAN+SOC single point with band energies (12 atoms, 64 k-points, with a search for the band edges over many further k-points): 28 s on 16 vCPUs (Intel Xeon).", "Together these used 16 vCPU-minutes."]}}